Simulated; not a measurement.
{"formula": "Bi3(TeO6)(BO3)", "space_group": "P6_3", "property": "point defect", "of": {"defect": "Bi on Te's site"}, "method": {"name": "HSE06 supercell at one k-point, with the atoms held where r²SCAN left them after a search in PBEsol, and corrected for its size", "program": "VASP 6.6.1, with our DFT code for the band gap and the permittivities, and pydefect 0.10.1 for the correction", "known_error": "This sort of defect wasn't checked systematically, but donors' levels deeper than 0.1 eV were 0.3 eV from measured ones on average, and anion vacancies' 0.5 eV."}, "notes": ["Charges from +3 to −1 were calculated, in a supercell of 84 atoms whose images lie 10.6 Å apart. There, at one mean-value k-point, away from Γ, VASP relaxed 18 defect structures with PBEsol, and then, with r²SCAN, the best at each charge that the defect held. A relaxation stops, often at its first step in the second functional, once it is predicted to gain under 4 meV more in the first or 8 meV in the second, and that gain is counted. One that runs out of steps may have up to 50 meV left. The size correction (after Kumagai and Oba) uses a static permittivity of 18 to 44 by axis.", "No charge more negative than −1 was calculated, so any level at which this Bi takes electrons into its own s shell is missing. This Bi has no valence electron left to give once the defect's charge is −1, so at +3 the further holes are on the host's atoms. Only the nearest neighbours are listed, so longer bonds may be left out.", "In such a compound of Bi, HSE06's gap may be too wide as well as too narrow, and the levels' depths err with it.", "The remaining notes are on the crystal's structure and ground state.", "With spin–orbit coupling a gap in r²SCAN is usually too narrow, so it needn't be nearer the real one than the gap without."], "caution": "Some of these results are doubtful; see the notes after them.", "structure": {"cell": {"a": 8.798, "c": 5.87}, "sites": [["Bi", "6c", 0.0491, 0.3466, 0], ["B", "2a", 0, 0, 0.1851], ["Te", "2b", "1/3", "2/3", 0.5275], ["O", "6c", 0.079, 0.1799, 0.6798], ["O", "6c", 0.1249, 0.5842, 0.7161], ["O", "6c", 0.2141, 0.7538, 0.3395]], "relaxed_in": "r²SCAN", "starting_structure": "a measured one from the Crystallography Open Database"}, "values": {"host_band_gap_eV": 4.03, "stable_charges": null, "transition_levels": [{"charges": "+3/-1", "above_valence_band_eV": null, "below_conduction_band_eV": null}]}, "ground_state": {"method": "r²SCAN", "program": "our DFT code", "energy_above_hull_meV_per_atom": 0, "magnetic_order": "none"}, "notes_on_the_results": {"notes": ["VASP then ran HSE06 on four of the defect's structures and on the perfect cell, with the atoms held. Those are the states that were stable in r²SCAN or might become so, and the hybrid hasn't tested any other charge. The valence-band top is the perfect cell's highest level, moved by r²SCAN's step from its k-point to the true top, and the gap of 4.0 eV is HSE06's by our DFT code. These values leave out spin–orbit coupling, which narrows the ground state's gap by 0.45 eV.", "The study in r²SCAN has these doubts. A separate search, for the crystal's doping limits, found this defect lower, with a formation energy at the valence-band top of 5.97 eV at a charge of −2 and 8.62 eV at −3. So which charges are stable isn't settled, nor is any level or energy that this undercuts. The hybrid ran only on its structures, so a level beside a charge of −2 and −3 isn't settled here either.", "As the Fermi level rises through the gap, the defect's charge seems to go from +3 to −1. (+3/−1) isn't settled: at a charge of 0, the search for a trapped hole found only one that has at most a quarter of its orbital on any one atom, and whose depth this method can't give. Such a carrier can still be a small polaron that one atom shares with its neighbours. By r²SCAN or r²SCAN+rVV10, with the self-interaction taken out, most that we examined had over two thirds of their orbital on seven atoms. Whatever that state's energy, the charges +1 and −1 cross 0.24 eV above the valence-band top and 3.79 eV below the conduction-band bottom, so the acceptor level is at least that deep. The charge of +3 may not be stable at all, since the state at a charge of 0 may lie lower.", "Counting from the valence-band top, the study from r²SCAN's energies, in the same gap, has (+3/−1) unsettled at 0.56 eV.", "At a charge of −1, it has 6 O at 2.10 to 2.13 Å, where Te had 6 O at 1.94 Å. At a charge of +3, it has 6 O at 2.06 to 2.23 Å, where Te had 6 O at 1.94 Å.", "These further numbers aren't settled. By HSE06's own states, at +3, +2, +1 and −1, (+3/−1) lies 0.46 eV above the valence-band top.", "The remaining notes are on the crystal's structure and ground state.", "Without spin–orbit coupling, a wide gap in r²SCAN of an oxide of Bi is typically within about 10% of the measured edge of absorption."]}, "run_times": {"this_property": ["Our DFT code, HSE06 single point with band energies (28 atoms, 36 k-points, bands at 4 k-points): 3.6 min on 16 vCPUs (AMD EPYC).", "Our DFT code, r²SCAN single point with band energies (28 atoms, 80 k-points, bands at 4 k-points): 34 s on 4 vCPUs (AMD EPYC).", "Our DFT code, r²SCAN DFPT Γ-point phonons, permittivity and Born charges with their ground state (28 atoms, 36 k-points, further k-points of its own for the field's response): 1.8 min on 16 vCPUs (AMD EPYC).", "pydefect, finite-size charge corrections, 30 runs: 2 to 7 s each on 4 vCPUs, summing to 1.7 min.", "Its runs, timed or not, include those on the perfect crystal, and the semilocal search for the defect's structures."]}}